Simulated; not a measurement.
{"formula": "CsYZnCl6", "space_group": "P312", "property": "effective masses", "method": {"name": "r²SCAN+rVV10 without spin–orbit coupling or phonons, as the bare bands' conductivity masses, averaged over each edge's carriers at 300 K", "program": "The DFT code and BoltzTraP2 26.3.1", "known_error": "We have no test on bands as narrow as its holes', whose masses depend strongly on the functional, and whose real carriers often hop as small polarons, while in our tests the electrons' masses of 12 semiconductors were 8% off HSE06's."}, "notes": ["A carrier's mass is the harmonic mean over directions.", "The distance to the next band is the least at one k-point, among the states within 0.1 eV of the edge.", "The remaining notes are on the crystal's structure and ground state.", "The gap of a halide in r²SCAN+rVV10 is typically 25 to 35% too narrow, by our tests."], "structure": {"cell": {"a": 6.613, "c": 7.718}, "sites": [["Cs", "1a", 0, 0, 0], ["Y", "1d", "1/3", "2/3", 0.5], ["Zn", "1f", "2/3", "1/3", 0.5], ["Cl", "6l", 0.3792, 0.0192, 0.311]], "relaxed_in": "r²SCAN+rVV10", "starting_structure": "a calculated one from the Alexandria database"}, "values": {"electron_mass_mₑ": 1.0, "electron_masses_by_direction_mₑ": {"in the ab plane": 0.87, "along c": 1.8}, "electron_density_of_states_mass_mₑ": 0.99, "effective_density_of_conduction_states_at_300_K_per_cm3": 2.5e+19, "conduction_bottom_at": "Γ", "distance_to_the_next_conduction_band_eV": 0.96, "hole_mass_mₑ": 9.0, "hole_masses_by_direction_mₑ": {"in the ab plane": 7.5, "along c": 16}, "hole_density_of_states_mass_mₑ": 13, "effective_density_of_valence_states_at_300_K_per_cm3": 1.2e+21, "valence_top_at": "Γ", "distance_to_the_next_valence_band_eV": 0.0}, "ground_state": {"method": "r²SCAN+rVV10", "program": "dft", "energy_above_hull_meV_per_atom": 60, "magnetic_order": "none"}, "run_times": {"this_property": ["r²SCAN+rVV10 single point with band energies, 2 runs (9 atoms, 48 k-points): 10 s (bands at 1 k-point) and 20 s (bands at 33 k-points) on 4 vCPUs (Intel Xeon).", "r²SCAN+rVV10 single point with band energies, 4 runs (9 atoms, 48 k-points): from 10 s (bands at 160 k-points) to 36 s (bands at 320 k-points) on 16 vCPUs, summing to 81 s.", "BoltzTraP2, band interpolation and Boltzmann transport (9 atoms, 8 bands, 253 irreducible k-points): 5 s on 4 vCPUs (AMD EPYC).", "Together these used 24 vCPU-minutes."]}}